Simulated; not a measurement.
{"subject": "A step of wet etching: the B–O bond of [BF₃–OSiH₃]⁻, attacked in water by H₃O⁺ (hydrolysis), with 3 further water molecules", "context": "The cluster is a free molecule that stands for one site of borosilicate glass, with no lattice to hold it. The etchant is met in acid baths. Clusters and etchants are crossed systematically, so this needn't be a workable etch, and one step's rate isn't a film's etch rate.", "cluster_smiles": "F[B-:1](F)(F)[O:2][SiH3]", "etchant_smiles": "[OH3+:3]", "numbered_atoms": "1 is the centre, 2 leaves it, and 3 or an atom like it attacks. Protons on N, O, S and halogens are free to move, so the names are of the starting forms.", "total_charge": 0, "method": {"search": "A learned potential (OrbMol-v2), with a correction for the solvent that we fitted to DFT, searched at random for the complexes, intermediates and saddles, with protons passing directly or by way of the other molecules. It kept only paths on which the named etchant breaks the named bond, though a water may bind the centre too, and which leave the cluster's other bonds whole. So an attack by another of the molecules, on another bond or on a capping group may be faster. Most of that search ran on a quicker network that we taught to copy the potential, which then refined the lowest. All structures are closed shells, so no path by way of radicals, or of the solid's own electrons and holes, was searched.", "structures_and_vibrations": "B3LYP-D4 in PySCF, in a C-PCM continuum of water with SMD's radii (but at least 2 Å for metals), then converged the lowest candidates, followed each saddle downhill to both its ends by relaxations in short steps, and gave the vibrations, by differences of its forces. Its basis is def2-SVP on H to F, and def2-TZVP on heavier atoms without the main groups' f functions, with diffuse functions on N, chalcogens and halogens. Every structure, vibration and energy here is from DFT or beyond. ", "energies": "Final energies are single points by PySCF, in the def2-TZVPD basis with density fitting, in SMD's continuum of water at 25 °C, with SMD18's radii for Br and I and at least 2 Å for each metal. Elements past Kr have def2's scalar-relativistic core potentials, and there is no other relativity, no spin–orbit coupling and no counterpoise correction. The second continuum is C-PCM, with 1.2 times the van der Waals radii (1.32 Å for H, and at least 2.4 Å for metals) and no surface tensions. The values in a vacuum are on the same structures. There most ions with two or more negative charges don't bind their last electrons, which only the basis holds in. CCSD(T) is a composite estimate of its basis limit in a vacuum, with ωB97M-V's solvation energy added: Hartree–Fock in quadruple zeta, MP2's correlation extrapolated from triple and quadruple zeta (both by PySCF), and Psi4's DLPNO-CCSD(T) less its local MP2 in triple zeta, with its normal cut-offs, but for a tight one on pairs and looser ones on triples. The bases are jun-cc-pV(n+d)Z for H, B to F and Al to Cl, cc-pwCVnZ for the d block, and aug-cc-pwCVnZ less its highest diffuse shell for the heavier p block, with core potentials from Cu on. The d block's outer cores and the heavier p block's d shells are correlated, and other cores are frozen. On 14 small reactions of ours, the local approximation was 0.014 eV (0.6% of their mean size) from canonical CCSD(T) on average, and at most 0.04 eV (3%), and bound every complex a little too weakly.", "charges_and_bond_orders": "Charges, Wiberg's bond orders (both in intrinsic atomic orbitals) and frontier levels are ωB97M-V's in SMD. Atoms are numbered by their lines in that point's own structure, and angles are in degrees.", "free_energies": "A free energy adds to each method's energy the zero-point and thermal terms of a rigid rotor and harmonic oscillator, with Grimme's free-rotor entropy for soft modes, at 1 mol/L. Each state is the lowest arrangement that was found for it, with no symmetry number or entropy of conformers, so values are for one bond. Changes of conformer and of hydrogen bonds, the moves of protons away from an intermediate's centre or within the reactants' and products' complexes, and a metal's uptake of water are all taken to be fast.", "barriers_and_rates": "The barrier is the largest rise in free energy along the path, from the separate reactants, their complex, or any intermediate that is reached before that rise's top. B3LYP-D4, with estimated thermal terms, judges which minima off the path are so reached. But where such a minimum seemed deep enough to raise the barrier, and its way in lay within about 30 kJ/mol of that top, ωB97M-V at 25 °C settles it for all methods. Every method's barrier is along the path that is lowest by ωB97M-V, which needn't be its own lowest. Rates are Eyring's, with no tunnelling or recrossing. The continuum is that of pure water at 25 °C at every temperature, which is a rough stand-in for a hot or concentrated bath, and its own entropy is counted in the energy. Bringing molecules together costs a gas's entropy here, so a barrier from the separate reactants probably grows too fast with temperature, by roughly 15 kJ/mol in 100 K, and these rates give no reliable activation energy."}, "known_errors": "These calculations missed their check against measurements, in every method. On 31 measured rates of molecules in water, ωB97M-V's barriers are 13 kJ/mol (17%) off on average, which is over a hundredfold in rate. It orders 49 of 53 clearly different pairs of molecules' rates rightly, but its differences are about as far off as the measured ones are large. Against 19 etch rates of Si, Ge and their compounds, each taken as one site's barrier, it's 27 kJ/mol (30%) off, and orders only 16 of 21 clear pairs rightly, so it doesn't predict selectivities. Its 22 activation energies are 30 kJ/mol (51%) too low on average. No molecule tested an oxidation, fluoride's attack on Si, or any bond of Si or Ge but Si–O, and nothing tested HfO₂, ZrO₂, a low-k film or any III–V compound but AlN. For four reactions of fluoroborates, ωB97M-V's barriers are 16 kJ/mol (17%) off on average. Water's own path also runs in such a bath, so a barrier above water's doesn't mean that this etchant slows the step. In our own tests, three new searches in place of the one, with an earlier and less thorough way of following them up, moved 102 barriers by 4 kJ/mol (6%) on average, 13 of them by over 10, and by at most 26. Converging and vibrating the structures again in a triple-zeta basis on every atom moved 21 smaller cases' barriers by 1.2 kJ/mol (1.4%) on average, and by at most 4. The forces leave out the grid's response. Adding it, on a finer grid, moved 34 structures' free energies by 0.3 kJ/mol on average (0.4% of a typical barrier), and by at most 3.", "separate_reactants": {"about": "The zero of every level is the cluster alone at 1 mol/L, and the etchant together with its waters at 1 mol/L, each in the continuum.", "cluster": {"centre": "B2", "centre's_charge": 1.06, "centre's_neighbours": [{"atoms": "B2–O5", "group": "O(Si), which leaves", "length_ang": 1.44, "bond_order": 0.79, "charge": -0.94, "hydrogen_bonds_accepted": 0}, {"atoms": "B2–F1", "group": "F", "length_ang": 1.418, "bond_order": 0.7, "charge": -0.53, "hydrogen_bonds_accepted": 0, "angle_from_the_leaving_atom": 110}, {"atoms": "B2–F3", "group": "F", "length_ang": 1.425, "bond_order": 0.7, "charge": -0.54, "hydrogen_bonds_accepted": 0, "angle_from_the_leaving_atom": 111}, {"atoms": "B2–F4", "group": "F", "length_ang": 1.427, "bond_order": 0.69, "charge": -0.54, "hydrogen_bonds_accepted": 0, "angle_from_the_leaving_atom": 111}], "highest_filled_eV": -10.621, "lowest_empty_eV": 0.88}, "etchant_with_its_waters": {"molecules": "H₃O⁺ + 3 H₂O", "highest_filled_eV": -12.24, "imaginary_modes_counted_as_real_per_cm": ["30i"]}}, "mechanism": "direct: no adduct of the new group was found to lie on the path", "lowest_path_found": [{"point": "the reactants' complex", "molecules": "BSiH₃OF₃⁻ + H₃O⁺ + 3 H₂O", "free_energy_at_25_C_kJ_per_mol": {"ωB97M-V": 18.7, "PBE0-D3(BJ)": 14.7, "r²SCAN-D4": 10.6, "LC-ωPBE-D3(BJ)": 22.7, "CCSD(T)": 20.1, "ωB97M-V in C-PCM": 15.0}, "energy_without_thermal_terms_by_ωB97M-V_kJ_per_mol": -47.3, "centre": "B2", "centre's_charge": 1.05, "centre's_neighbours": [{"atoms": "B2–O5", "group": "O(Si), which leaves", "length_ang": 1.442, "bond_order": 0.78, "charge": -0.9, "hydrogen_bonds_accepted": 1}, {"atoms": "B2–F1", "group": "F", "length_ang": 1.433, "bond_order": 0.68, "charge": -0.5, "hydrogen_bonds_accepted": 1, "angle_from_the_leaving_atom": 111}, {"atoms": "B2–F3", "group": "F", "length_ang": 1.424, "bond_order": 0.7, "charge": -0.49, "hydrogen_bonds_accepted": 1, "angle_from_the_leaving_atom": 110}, {"atoms": "B2–F4", "group": "F", "length_ang": 1.41, "bond_order": 0.73, "charge": -0.51, "hydrogen_bonds_accepted": 0, "angle_from_the_leaving_atom": 112}]}, {"point": "saddle 1", "what": "Between the two ends of its descents, B2–O9 forms, B2–O5 breaks and H17 moves from O8 to O5.", "unstable_mode_per_cm": "154i", "that_mode_mostly_changes": ["B2–O9", "B2–O5"], "free_energy_at_25_C_kJ_per_mol": {"ωB97M-V": 100.4, "PBE0-D3(BJ)": 108.8, "r²SCAN-D4": 99.9, "LC-ωPBE-D3(BJ)": 117.5, "CCSD(T)": 95.0, "ωB97M-V in C-PCM": 86.1}, "energy_without_thermal_terms_by_ωB97M-V_kJ_per_mol": 51.8, "centre": "B2", "centre's_charge": 1.15, "centre's_neighbours": [{"atoms": "B2–O5", "group": "OH(Si), which leaves", "length_ang": 2.473, "bond_order": 0.11, "charge": -0.9, "hydrogen_bonds_accepted": 0}, {"atoms": "B2–F1", "group": "F", "length_ang": 1.33, "bond_order": 0.86, "charge": -0.44, "hydrogen_bonds_accepted": 0, "angle_from_the_leaving_atom": 89}, {"atoms": "B2–F3", "group": "F", "length_ang": 1.329, "bond_order": 0.86, "charge": -0.44, "hydrogen_bonds_accepted": 0, "angle_from_the_leaving_atom": 88}, {"atoms": "B2–F4", "group": "F", "length_ang": 1.331, "bond_order": 0.86, "charge": -0.44, "hydrogen_bonds_accepted": 0, "angle_from_the_leaving_atom": 91}, {"atoms": "B2–O9", "group": "OH₂", "length_ang": 2.394, "bond_order": 0.13, "charge": -0.7, "hydrogen_bonds_accepted": 1, "angle_from_the_leaving_atom": 175}]}, {"point": "the products' complex", "molecules": "BH₂OF₃ + SiH₄O + 3 H₂O", "free_energy_at_25_C_kJ_per_mol": {"ωB97M-V": 26.5, "PBE0-D3(BJ)": 21.1, "r²SCAN-D4": 20.5, "LC-ωPBE-D3(BJ)": 30.2, "CCSD(T)": 23.1, "ωB97M-V in C-PCM": 17.3}, "energy_without_thermal_terms_by_ωB97M-V_kJ_per_mol": -37.8, "centre": "B2", "centre's_charge": 1.11, "centre's_neighbours": [{"atoms": "B2–O5", "group": "OH(Si), which leaves", "length_ang": 3.443, "bond_order": 0, "charge": -0.88, "hydrogen_bonds_accepted": 1}, {"atoms": "B2–F1", "group": "F", "length_ang": 1.394, "bond_order": 0.75, "charge": -0.51, "hydrogen_bonds_accepted": 0}, {"atoms": "B2–F3", "group": "F", "length_ang": 1.393, "bond_order": 0.75, "charge": -0.51, "hydrogen_bonds_accepted": 0}, {"atoms": "B2–F4", "group": "F", "length_ang": 1.416, "bond_order": 0.71, "charge": -0.5, "hydrogen_bonds_accepted": 1}, {"atoms": "B2–O7", "group": "OH₂", "length_ang": 1.501, "bond_order": 0.65, "charge": -0.64, "hydrogen_bonds_accepted": 0}]}], "barrier": {"at_25_C_kJ_per_mol": {"ωB97M-V": 100.4, "PBE0-D3(BJ)": 108.8, "r²SCAN-D4": 99.9, "LC-ωPBE-D3(BJ)": 117.5, "CCSD(T)": 95.0, "ωB97M-V in C-PCM": 86.1}, "range_over_the_methods_kJ_per_mol": 31.4, "that_range_as_percent_of_ωB97M-V's_barrier": 31, "by_ωB97M-V_it_runs": "from the separate reactants to saddle 1", "its_parts_by_ωB97M-V_kJ_per_mol": {"energy_in_a_vacuum": -381.4, "the_continuum": 433.1, "zero_point_energy": 2.2, "thermal_enthalpy": 4.0, "minus_T_times_entropy": 42.5}, "the_same_rise_by_the_structures'_B3LYP-D4_kJ_per_mol": 110.5}, "rates": [{"celsius": 25, "barrier_by_ωB97M-V_kJ_per_mol": 100.4, "log10_of_the_rate_per_second_with_1_mol_per_L_of_etchant": {"ωB97M-V": -4.8, "PBE0-D3(BJ)": -6.3, "r²SCAN-D4": -4.7, "LC-ωPBE-D3(BJ)": -7.8, "CCSD(T)": -3.9, "ωB97M-V in C-PCM": -2.3}, "log10_of_the_dilute_rate_constant_from_the_separate_reactants_by_ωB97M-V_L_per_mol_s": -4.8}, {"celsius": 80, "barrier_by_ωB97M-V_kJ_per_mol": 108.6, "log10_of_the_rate_per_second_with_1_mol_per_L_of_etchant": {"ωB97M-V": -3.2, "PBE0-D3(BJ)": -4.4, "r²SCAN-D4": -3.1, "LC-ωPBE-D3(BJ)": -5.7, "CCSD(T)": -2.4, "ωB97M-V in C-PCM": -1.1}}, {"celsius": 160, "barrier_by_ωB97M-V_kJ_per_mol": 120.2, "log10_of_the_rate_per_second_with_1_mol_per_L_of_etchant": {"ωB97M-V": -1.5, "PBE0-D3(BJ)": -2.5, "r²SCAN-D4": -1.5, "LC-ωPBE-D3(BJ)": -3.6, "CCSD(T)": -0.9, "ωB97M-V in C-PCM": 0.2}}], "net_reaction": {"about": "That bond's reaction with the neutral reagent, between separate molecules in the continuum with no explicit water, each at 1 mol/L but for water, which is pure. Against eight measured equilibria, ωB97M-V's net reactions are 28 kJ/mol (109%) too favourable for the four in which HF replaces a borate's OH, and 6 (47%) off on average for the rest.", "smiles": "F[B-](F)(F)O[SiH3] + O >> O[B-](F)(F)F + O[SiH3]", "free_energy_at_25_C_kJ_per_mol": {"ωB97M-V": 2.9, "PBE0-D3(BJ)": 1.7, "r²SCAN-D4": 3.6, "LC-ωPBE-D3(BJ)": 2.0, "CCSD(T)": 3.3, "ωB97M-V in C-PCM": 5.2}, "energy_without_thermal_terms_by_ωB97M-V_kJ_per_mol": 17.3}, "other_saddles_or_held_points": {"about": "These are the structures' own B3LYP-D4 energies, with no thermal terms, above the reactants' complex. None is on the paths above.", "list": [{"between": ["the reactants' complex", "an intermediate with the bond broken and nothing in its place"], "is_a_saddle": false, "energy_kJ_per_mol": 115.4, "changing_bonds_ang": ["B–O 3.10"]}, {"between": ["the products' complex", "an intermediate with the bond broken and nothing in its place"], "is_a_saddle": false, "energy_kJ_per_mol": 117.2, "changing_bonds_ang": ["B–O 3.10"]}]}, "starts_in_the_search": 8726, "series": ["B⁻–OSiH₃, with OH or F on the centre, in which what changes is the number of F groups on the centre", "[BF₃–OSiH₃]⁻ with each etchant"], "structures_ang": {"the separate cluster": ["F 1.188 2.254 0.583", "B 0.129 1.329 0.396", "F -0.932 1.999 -0.279", "F -0.358 0.935 1.679", "O 0.596 0.196 -0.359", "Si -0.020 -1.318 -0.469", "H 0.106 -2.059 0.814", "H -1.457 -1.297 -0.852", "H 0.748 -2.039 -1.512"], "the reactants' complex": ["F -0.905 -0.598 -1.590", "B -1.398 -1.022 -0.313", "F -0.536 -2.050 0.163", "F -2.685 -1.564 -0.508", "O -1.409 0.074 0.623", "Si -2.458 1.349 0.693", "O 2.116 -2.184 -0.644", "O 2.424 0.283 0.025", "O 0.935 1.454 -1.718", "O 0.895 0.339 2.068", "H -3.789 0.918 1.187", "H -1.874 2.331 1.635", "H -2.618 1.970 -0.646", "H 2.221 -2.357 -1.593", "H 1.156 -2.257 -0.470", "H 0.027 0.188 1.619", "H 2.382 -0.694 -0.283", "H 1.878 0.812 -0.665", "H 0.564 2.295 -1.408", "H 0.183 0.825 -1.724", "H 1.023 -0.425 2.653", "H 1.866 0.313 0.895"], "saddle 1": ["F -0.531 0.639 -0.858", "B -1.313 0.040 0.036", "F -0.863 -0.234 1.256", "F -2.547 -0.320 -0.310", "O -0.405 -2.144 -0.686", "Si -0.631 -2.684 -2.231", "O 0.594 2.586 1.815", "O 2.055 -1.673 0.193", "O -1.987 2.199 0.822", "O 2.386 1.016 0.437", "H 0.047 -3.987 -2.450", "H -2.092 -2.846 -2.413", "H -0.114 -1.711 -3.228", "H 2.165 -0.697 0.335", "H 0.822 3.527 1.772", "H -0.325 2.529 1.467", "H 0.531 -2.003 -0.357", "H 2.206 -2.075 1.061", "H -2.302 2.800 0.128", "H -2.690 2.199 1.491", "H 3.255 1.262 0.787", "H 1.739 1.576 0.933"], "the products' complex": ["F 1.472 0.887 2.431", "B 1.658 -0.169 1.538", "F 2.557 -1.112 2.030", "F 2.119 0.332 0.297", "O -1.511 0.751 0.553", "Si -1.884 2.238 1.198", "O 0.332 -0.847 1.355", "O 1.106 -0.766 -2.103", "O 0.292 -2.718 -0.377", "O -1.428 0.294 -2.026", "H -0.947 3.278 0.706", "H -3.270 2.621 0.833", "H -1.761 2.094 2.665", "H -1.515 0.624 -0.448", "H 0.333 -1.645 0.700", "H -0.416 -0.213 1.067", "H 1.665 -0.793 -2.895", "H 1.622 -0.292 -1.423", "H 0.947 -3.417 -0.221", "H 0.632 -2.200 -1.146", "H -0.510 -0.043 -2.164", "H -1.494 1.094 -2.571"]}, "run_times": ["search by a learned potential (OrbMol-v2) plus a model of solvation, 2 runs (13 to 22 atoms): 310 to 1,713 s each on 16 vCPUs (AMD EPYC).", "convergence of saddles, with the descents to their ends, by B3LYP-D4 in C-PCM water, in PySCF, 3 runs (22 atoms): 350 to 566 s each on 8 vCPUs (Intel Xeon).", "relaxation of the lowest candidates by B3LYP-D4 in C-PCM water, in PySCF, 2 runs (22 atoms): 326 to 454 s each on 8 vCPUs (AMD EPYC, Intel Xeon).", "vibrations by B3LYP-D4 in C-PCM water, in PySCF, 3 runs (22 atoms): 359 to 561 s each on 16 vCPUs (AMD EPYC, Intel Xeon).", "def2-TZVPD single points in PySCF, in four functionals in SMD water, and in ωB97M-V also in C-PCM and a vacuum, 10 runs (3 to 22 atoms): 18 to 599 s each on 4 vCPUs (AMD EPYC).", "search by a learned potential (OrbMol-v2) plus a model of solvation, 4 runs (3 to 9 atoms): 10 to 36 s each on 4 vCPUs (AMD EPYC).", "relaxation of the lowest candidates by B3LYP-D4 in C-PCM water, in PySCF, 5 runs (3 to 13 atoms): 17 to 159 s each on 4 vCPUs (AMD EPYC, Intel Xeon).", "vibrations by B3LYP-D4 in C-PCM water, in PySCF, 5 runs (3 to 13 atoms): 7 to 149 s each on 4 vCPUs (AMD EPYC, Intel Xeon)."]}